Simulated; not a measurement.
{"material": "A free film of tetragonal (P4₂/nmc) ZrO2 with (101) faces, 5 layers of cations thick, in a 1×2 cell, at its crystal's own lattice, bare", "series": ["A free film of tetragonal (P4₂/nmc) ZrO2 with (101) faces, 5 layers of cations thick, at its crystal's own lattice, bare. What changes is the cell, in which a larger one allows more reconstructions.", "A free film of a compound in the phase tetragonal (P4₂/nmc) with (101) faces, 5 layers of cations thick, in a 1×2 cell, at its crystal's own lattice, bare. What changes is the compound.", "A free film of tetragonal (P4₂/nmc) ZrO2 with (101) faces, in a 1×2 cell, at its crystal's own lattice, bare. What changes is the thickness."], "method": "Plane-wave PAW DFT in VASP 6.6.1, with static nuclei and a 600 eV cutoff, on a neutral periodic film of Zr40O80 with 14 Å of vacuum and a dipole correction. It was cut from the crystal's r²SCAN+rVV10 structure (indexed on a cell of 3.595, 3.595 and 5.204 Å at 90.0°, 90.0° and 90.0°), with a face of 7.189 × 14.550 Å at 60.4°. Energies are on a 1×1 k-mesh that is shifted off Γ. Levels are on a 2×1 one with Γ, which can miss a band's edge, and so are HSE06's energies, as differences from r²SCAN+rVV10's. One-shot HSE06 is HSE06's energy and levels on r²SCAN+rVV10's orbitals, without self-consistency. There is no vibrational energy, substrate or electrode. The learned potential PET-MAD, with an electrostatic term of ours, relaxed 417 arrangements of a face on 1 cut between the layers of cations, with the inside held, and then 26 whole films. It also relaxed 2 starts made from the forms that like films take at another thickness or strain, in a smaller cell or in a like compound. With steps from PET-MAD, r²SCAN+rVV10 relaxed 2 structures, and this is the lowest that keeps the phase. The others ended +0.05 eV from it. No larger cell was searched, and no other phase unless this film or a like one fell into it. Every atom was free, with no symmetry. The other functionals' values are single points on that structure and on its crystal's. By our own marks, a film keeps its phase if at most a twentieth of its middle layers' bonds break, as few are new, and as vectors they lie within 0.3 Å of the crystal's on average, and keep 40% of the differences between their lengths. A bond that moves by over 1.2 Å counts as broken.", "known_errors": ["r²SCAN+rVV10's bare surface energies, as means over Wulff shapes, against 17 measured on oxides, nearly all by calorimetry on powders: 28% off on average (our mark is 25%), and 7 are too large in size; the changes between them are 79% off (mark 50%), and 37 of 49 go the right way. This missed our marks. The measurements disagree too: monoclinic ZrO2 has 3.45 J/m² by its heat of solution (Radha et al., 2009), and 1.93 by that of adsorbing water (Drazin and Castro, 2015).", "r²SCAN+rVV10's shifts of the outer atoms, against 18 from diffraction on TiO2, Al2O3, MgO and ZnO: 64% off on average (our mark is 40%), and 12 are too large in size; 16 of 18 have the right sign. This missed our marks.", "The crystals' ionisation energies in HSE06, one-shot or self-consistent, against 9 from photoemission on oxides and GaN: 7% off on average (our mark is 10%), and 3 are too large in size; the changes between them are 71% off (mark 50%), and 24 of 27 go the right way. This missed our marks.", "A search with twice the effort, from another seed, found a lower form, by over 0.02 J/m², in 0 of 40 bare films that keep their phase. The largest gain was 0.00 J/m², or 0% of their mean surface energy.", "The records give the forms so found, but a film with no such start may have missed as much.", "In PBEsol, Quantum ESPRESSO's energies for each area differ from VASP's by 1.1% on average, in 82 of our bare films.", "On average over the 319 of our bare ZrO2 films that had both, one-shot HSE06 differs from self-consistent HSE06 by 0.2% in the energy for each area, +0.05 eV (+0.6%) in the ionisation energy and +0.12 eV (+2.4%) in the gap."], "thickness_at_the_crystal's_density_nm": 1.48, "r²SCAN+rVV10_phase": "Of the 128 bonds that its middle has as cut, it has broken 0, and it has made 0 new. As vectors they lie 0.05 Å from the crystal's, and have 95% of the differences between their lengths. The coordination there is 6.8. So it keeps its phase.", "energies": {"about": "The film's energy over that of its crystal, for the area of its two faces, so it's their mean.", "surface_energy_J_per_m2": {"r²SCAN+rVV10": 1.442, "r²SCAN": 1.214, "PBEsol": 1.165, "LDA": 1.396, "one-shot HSE06": 1.124, "spread_as_percent_of_the_main_value": 22}, "the_compound's_usual_phase": "monoclinic (P2₁/c)", "the_film's_energy_over_that_phase's_crystal_meV_per_cation": {"r²SCAN+rVV10": 470.2, "r²SCAN": 424.4, "PBEsol": 409.4, "LDA": 451.0, "one-shot HSE06": 415.7}, "its_own_crystal's_part_of_that_meV_per_cation": {"r²SCAN+rVV10": 60.9, "r²SCAN": 79.8, "PBEsol": 78.7, "LDA": 54.7, "one-shot HSE06": 96.6}}, "r²SCAN+rVV10_stress": {"about": "The film's stress beyond its crystal's, as the mean of its two faces. It's positive where a face would shrink, and x is along the cell's first axis.", "surface_stress_N_per_m": {"xx": 3.27, "yy": 4.64, "xy": -0.01}}, "levels_eV": {"the_top's_vacuum_over_the_bottom's": {"r²SCAN+rVV10": 0.0, "r²SCAN": 0.0, "PBEsol": 0.0, "LDA": 0.0}, "about_the_edges": "Against the vacuum beside each face. The film's own edges are its last filled and first empty levels, wherever in the film they lie. The crystal's edges are those of the bulk, placed by the mean potential at the middle layers' cations, so they leave out surface states and confinement.", "the_film's_own_edges": {"r²SCAN+rVV10": {"top": {"ionisation_energy": 7.34, "electron_affinity": 2.86}, "bottom": {"ionisation_energy": 7.34, "electron_affinity": 2.86}, "gap": 4.48}, "one-shot HSE06": {"top": {"ionisation_energy": 8.06, "electron_affinity": 2.38}, "bottom": {"ionisation_energy": 8.06, "electron_affinity": 2.38}, "gap": 5.69}}, "the_crystal's_edges": {"r²SCAN+rVV10": {"top": {"ionisation_energy": 7.54, "electron_affinity": 2.96}, "bottom": {"ionisation_energy": 7.54, "electron_affinity": 2.96}, "gap": 4.59}, "one-shot HSE06": {"top": {"ionisation_energy": 8.26, "electron_affinity": 2.47}, "bottom": {"ionisation_energy": 8.26, "electron_affinity": 2.47}, "gap": 5.79}}}, "r²SCAN+rVV10_structure": {"about": "Coordinations are Hoppe's effective ones, with their weighted bond lengths. An anion's charge is Bader's, with its hydrogens'. A face's anions are those down to 1.2 Å under its outer layer of cations.", "space_group_within_0.05_A": "Pc", "its_cut_leaves_two_like_faces": true, "the_crystal": {"coordination": 6.7, "bond_A": 2.156, "bader_charge_e": 2.69, "anions": ["16 O on 4 cations at 2.23 Å, -1.34 e"]}, "layers_of_cations_from_the_top": {"coordination": [5.6, 6.8, 6.8, 6.8, 5.6], "bond_A": [2.135, 2.157, 2.159, 2.157, 2.135], "bader_charge_e": [2.66, 2.69, 2.69, 2.69, 2.66]}, "spacings_between_them_A": [2.916, 2.953, 2.953, 2.916], "their_changes_from_the_crystal's_percent": [-1.4, -0.1, -0.1, -1.4], "each_face's_anions_and_any_foreign_ones_inside": {"top": ["4 O on 2 cations at 2.07 Å, -1.30 e", "4 O on 3 cations at 2.21 Å, -1.35 e", "8 O on 4 cations at 2.22 Å, -1.34 e"], "bottom": ["4 O on 2 cations at 2.07 Å, -1.30 e", "4 O on 3 cations at 2.21 Å, -1.35 e", "8 O on 4 cations at 2.22 Å, -1.34 e"]}, "cell_A": [[7.189, 0.0, 0.0], [7.189, 12.649, 0.0], [0.0, 0.0, 27.6]], "fractional_positions": {"O": "0.8976 0.8146 0.7471; 0.9729 0.3146 0.7470; 0.4700 0.3132 0.7463; 0.4042 0.8130 0.7463; 0.9846 0.5350 0.7366; 0.4452 0.0350 0.7366; 0.9459 0.0353 0.7365; 0.4834 0.5354 0.7365; 0.1182 0.6489 0.6899; 0.0839 0.1489 0.6899; 0.5847 0.1471 0.6898; 0.6211 0.6471 0.6897; 0.1178 0.8622 0.6810; 0.6578 0.3622 0.6809; 0.1558 0.3629 0.6805; 0.6185 0.8629 0.6805; 0.2552 0.9767 0.6396; 0.2911 0.4768 0.6396; 0.7577 0.9761 0.6392; 0.7899 0.4761 0.6392; 0.7907 0.1945 0.6292; 0.3201 0.6945 0.6292; 0.2912 0.1948 0.6289; 0.8191 0.6948 0.6289; 0.4446 0.8088 0.5850; 0.4379 0.3088 0.5850; 0.9379 0.3080 0.5850; 0.9461 0.8080 0.5850; 0.4607 0.0258 0.5752; 0.9875 0.5259 0.5751; 0.9613 0.0260 0.5751; 0.4866 0.5260 0.5750; 0.5953 0.1399 0.5321; 0.6245 0.6399 0.5321; 0.0964 0.1397 0.5321; 0.1238 0.6398 0.5320; 0.6467 0.8565 0.5213; 0.1404 0.3565 0.5213; 0.1460 0.8568 0.5212; 0.6405 0.3568 0.5212; 0.2766 0.9707 0.4786; 0.2821 0.4707 0.4786; 0.7761 0.9710 0.4786; 0.7821 0.4710 0.4786; 0.7982 0.1876 0.4679; 0.3264 0.6876 0.4678; 0.2981 0.1877 0.4677; 0.8265 0.6877 0.4677; 0.4357 0.3015 0.4248; 0.4610 0.8015 0.4248; 0.9351 0.3015 0.4247; 0.9618 0.8015 0.4247; 0.4771 0.0191 0.4148; 0.9848 0.5190 0.4148; 0.4844 0.5192 0.4148; 0.9774 0.0191 0.4148; 0.6032 0.1326 0.3709; 0.6317 0.6327 0.3708; 0.1028 0.1329 0.3707; 0.1314 0.6329 0.3707; 0.6656 0.8509 0.3605; 0.6316 0.3512 0.3605; 0.1324 0.3508 0.3605; 0.1661 0.8512 0.3604; 0.8040 0.9647 0.3193; 0.7663 0.4647 0.3192; 0.2653 0.4651 0.3190; 0.3045 0.9651 0.3190; 0.8022 0.1798 0.3102; 0.3383 0.6797 0.3102; 0.3036 0.1791 0.3099; 0.8381 0.6792 0.3099; 0.9386 0.2920 0.2634; 0.9774 0.7921 0.2634; 0.4386 0.2924 0.2632; 0.4765 0.7925 0.2632; 0.0195 0.0142 0.2534; 0.4518 0.5140 0.2534; 0.9504 0.5131 0.2530; 0.5235 0.0131 0.2529", "Zr": "0.2707 0.9586 0.7147; 0.3118 0.4587 0.7146; 0.7700 0.9586 0.7145; 0.8126 0.4586 0.7145; 0.8122 0.7144 0.7107; 0.2589 0.2144 0.7107; 0.3152 0.7128 0.7104; 0.7590 0.2130 0.7104; 0.1111 0.1247 0.6076; 0.1393 0.6248 0.6076; 0.6112 0.1244 0.6075; 0.6399 0.6244 0.6075; 0.1266 0.8769 0.6066; 0.6196 0.3769 0.6065; 0.6279 0.8763 0.6061; 0.1194 0.3764 0.6061; 0.4598 0.2882 0.5003; 0.4638 0.7883 0.5003; 0.9596 0.2880 0.5002; 0.9645 0.7880 0.5002; 0.9589 0.0391 0.4996; 0.4583 0.0395 0.4996; 0.4629 0.5392 0.4996; 0.9629 0.5395 0.4995; 0.7953 0.9509 0.3936; 0.8030 0.4508 0.3936; 0.3030 0.4508 0.3934; 0.2956 0.9508 0.3934; 0.7827 0.2030 0.3924; 0.3115 0.7030 0.3924; 0.2833 0.2027 0.3923; 0.8113 0.7028 0.3923; 0.1078 0.1144 0.2893; 0.1636 0.6142 0.2893; 0.6636 0.6133 0.2892; 0.6099 0.1133 0.2892; 0.6100 0.3689 0.2853; 0.1522 0.8689 0.2853; 0.1105 0.3687 0.2852; 0.6521 0.8688 0.2852"}}, "run_times": ["a crystal's r²SCAN+rVV10 relaxation in VASP, with steps from PET-MAD, 2 runs (12 atoms): 274 to 305 s each on 16 vCPUs (AMD EPYC).", "a search of the faces with the learned potential PET-MAD, 4 runs (60 to 120 atoms): 182 to 741 s each on 16 vCPUs (AMD EPYC, Intel Xeon).", "a film's r²SCAN+rVV10 relaxation in VASP, with steps from PET-MAD, 2 runs (60 atoms): 1,283 to 1,482 s each on 16 vCPUs (AMD EPYC).", "a film's r²SCAN+rVV10 relaxation in VASP, with steps from PET-MAD, 2 runs (120 atoms): 1,033 to 2,354 s each on 32 vCPUs (AMD EPYC).", "relaxations with the learned potential PET-MAD, 4 runs (60 to 120 atoms): 54 to 107 s each on 8 vCPUs (AMD EPYC, Intel Xeon).", "a film's single points in VASP, in r²SCAN+rVV10, r²SCAN, PBEsol and the LDA, with Bader's charges by critic2 (120 atoms): 6,541 s on 32 vCPUs (Intel Xeon).", "a film's one-shot HSE06 single point in VASP, after one in r²SCAN+rVV10 (120 atoms): 2,789 s on 32 vCPUs (Intel Xeon).", "a crystal's single points in VASP, in r²SCAN+rVV10, r²SCAN, PBEsol and the LDA, with Bader's charges by critic2 (24 atoms): 411 s on 8 vCPUs (AMD EPYC).", "a crystal's one-shot HSE06 single point in VASP, after one in r²SCAN+rVV10 (24 atoms): 273 s on 16 vCPUs (AMD EPYC).", "a crystal's single points in VASP, in r²SCAN+rVV10, r²SCAN, PBEsol and the LDA, with Bader's charges by critic2, 2 runs (12 atoms): 155 to 179 s each on 16 vCPUs (AMD EPYC).", "a crystal's one-shot HSE06 single point in VASP, after one in r²SCAN+rVV10, 2 runs (12 atoms): 183 to 197 s each on 8 vCPUs (AMD EPYC)."]}